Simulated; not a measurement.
{"formula": "CoIr5", "space_group": "Amm2", "property": "magnetic moments under pressure", "method": {"name": "r²SCAN, from cells of slightly less and more volume with the shape and atoms relaxed, at 0 K", "program": "dft", "known_error": "In our tests of r²SCAN on three strongly magnetic metals, the net moment's fall with pressure was within 12% of the measured one in two of them, but three times too small in YFe₂, and in 29 crystals whose d ln m/d ln V was 1 or more, another meta-GGA found no magnetic order in half, and typically differed by a factor of two in the rest."}, "notes": ["The values leave out spin–orbit coupling.", "The remaining notes are on the crystal's structure and ground state.", "r²SCAN puts the magnetic metals Cr, Fe and Co too low in energy beside many of their compounds, so one that has been made can seem unstable, most of all where that element is among its competing phases.", "r²SCAN can give a metal moments that are too large, or that the real one lacks, and can choose the wrong order."], "caution": "The crystal's structure or ground state is in some doubt; see the notes after the results.", "structure": {"cell": {"a": 4.338, "b": 2.717, "c": 14.057}, "sites": [["Co", "2a", 0, 0, 0], ["Ir", "2a", 0, 0, 0.3358], ["Ir", "2a", 0, 0, 0.6628], ["Ir", "2b", 0.5, 0, 0.1072], ["Ir", "2b", 0.5, 0, 0.4454], ["Ir", "2b", 0.5, 0, 0.7777]], "relaxed_in": "r²SCAN", "starting_structure": "a calculated one from the Alexandria database"}, "values": {"log_moment_slope_with_log_volume": 1.24, "hydrostatic_bulk_modulus_GPa": 340}, "ground_state": {"method": "r²SCAN", "program": "dft", "energy_above_hull_meV_per_atom": 56, "magnetic_order": "antiferromagnetic"}, "notes_on_the_results": {"notes": ["With 2% less and more volume (steps of 0.02 in ln V), and the shape and atoms relaxed, in the same magnetic order, the pressure changes by +7.14 and −6.46 GPa, which is a bulk modulus of 340 GPa. Each 1% of volume changes a by 0.30%, b by 0.34% and c by 0.36%.", "The integral of the spin density's size, which is 0.56 μB per atom, changes by −2.51% when squeezed and by +2.44% when stretched, so d ln m/d ln V is 1.24.", "The remaining notes are on the crystal's structure and ground state.", "Another structure of this formula, one from Alexandria in space group Cmmm, lies 41 meV per atom below the crystal."]}, "run_times": {"this_property": ["r²SCAN relaxation in a fixed cell, 6 runs (12 atoms, 540 k-points, spin-polarised): from 29 s to 1.9 min (both of those: 3 steps) on 16 vCPUs, summing to 6.4 min."]}}